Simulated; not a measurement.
{"formula": "Fe2CuGe2", "space_group": "Pmma", "property": "magnetic moments under pressure", "method": {"name": "r²SCAN, from cells of slightly less and more volume with the shape and atoms relaxed, at 0 K", "program": "dft", "known_error": "In our tests of r²SCAN on three strongly magnetic metals, the net moment's fall with pressure was within 12% of the measured one in two of them, but three times too small in YFe₂, and in 29 crystals whose d ln m/d ln V was 1 or more, another meta-GGA found no magnetic order in half, and typically differed by a factor of two in the rest."}, "notes": ["The remaining notes are on the crystal's structure and ground state.", "r²SCAN puts the magnetic metals Cr, Fe and Co too low in energy beside many of their compounds, so one that has been made can seem unstable, most of all where that element is among its competing phases.", "r²SCAN can give a metal moments that are too large, or that the real one lacks, and can choose the wrong order."], "caution": "The crystal's structure or ground state is in some doubt; see the notes after the results.", "values": {"log_moment_slope_with_log_volume": 1.74, "hydrostatic_bulk_modulus_GPa": 118}, "structure": {"cell": {"a": 4.918, "b": 3.97, "c": 6.92}, "sites": [["Fe", "2a", 0, 0, 0], ["Fe", "2e", 0.25, 0, 0.3447], ["Cu", "2d", 0, 0.5, 0.5], ["Ge", "2e", 0.25, 0, 0.6913], ["Ge", "2f", 0.25, 0.5, 0.1356]], "relaxed_in": "r²SCAN", "starting_structure": "a measured one from the Crystallography Open Database"}, "ground_state": {"method": "r²SCAN", "program": "dft", "energy_above_hull_meV_per_atom": 52, "magnetic_order": "antiferromagnetic"}, "notes_on_the_results": {"notes": ["With 2% less and more volume (steps of 0.02 in ln V), and the shape and atoms relaxed, in the same magnetic order, the pressure changes by +2.47 and −2.23 GPa, which is a bulk modulus of 118 GPa. Each 1% of volume changes a by 0.32%, b by 0.34% and c by 0.34%.", "The integral of the spin density's size, which is 1.05 μB per atom, changes by −3.57% when squeezed and by +3.41% when stretched, so d ln m/d ln V is 1.74.", "The remaining notes are on the crystal's structure and ground state.", "Against the structure on which the magnetic orders were first compared, the lowest one's relaxation strains the crystal by up to 2.6% and shifts atoms by up to 0.12 Å."]}, "run_times": {"this_property": ["r²SCAN relaxation in a fixed cell, 6 runs (20 atoms, 320 k-points, spin-polarised): from 58 s (2 steps) to 2.4 min (4 steps) on 16 vCPUs (AMD EPYC), summing to 8.9 min."]}}